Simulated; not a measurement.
{"formula": "In3GaN4", "space_group": "Cm", "property": "point defect", "of": {"defect": "N on Ga's site"}, "method": {"name": "r²SCAN supercell at one k-point, searched from several starting structures in PBEsol, corrected for its size, and set against HSE06's band edges, with the energies of the states that are stable or nearly so from a larger supercell of 144 atoms", "program": "VASP 6.6.1, with our DFT code for the band edges and the permittivity, and pydefect 0.10.1 for the correction", "known_error": "This sort of defect wasn't checked systematically, but donors' levels deeper than 0.1 eV were 0.4 eV from measured ones on average, and anion vacancies' 0.6 eV; formation energies were 0.5 eV off for Schottky and Frenkel pairs, nearly all in halides, and a like calculation of neutral oxygen vacancies was 0.8 eV off; those tests had no larger supercell."}, "notes": ["Only the nearest neighbours are listed, so longer bonds may be left out."], "caution": "Some of these results are doubtful; see the notes after them.", "structure": {"cell": {"a": 12.681, "b": 3.449, "c": 5.992, "beta": 117.93}, "sites": [["In", "2a", 0, 0, 0], ["In", "2a", 0.2441, 0, 0.9068], ["In", "2a", 0.4888, 0, 0.4893], ["Ga", "2a", 0.7457, 0, 0.4176], ["N", "2a", 0.1947, 0, 0.2137], ["N", "2a", 0.4337, 0, 0.0975], ["N", "2a", 0.6827, 0, 0.6624], ["N", "2a", 0.9213, 0, 0.5933]], "relaxed_in": "r²SCAN", "starting_structure": "an ordered model of a disordered alloy, made by putting other elements into a structure from the Materials Project or the Crystallography Open Database and relaxing it with the learned potential PET-OMat"}, "values": {"host_band_gap_eV": 1.01, "stable_charges": null, "transition_levels": [{"charges": "+2/+1", "above_valence_band_eV": 0.98, "below_conduction_band_eV": 0.03, "kind": "shallow donor"}, {"charges": "+1/0", "above_valence_band_eV": 1.0, "below_conduction_band_eV": 0.01, "kind": "shallow donor"}], "formation_energy_with_fermi_level_at_valence_band_top_eV": {"+2": 4.18, "+1": 5.16, "0": 6.16}, "formation_energy_with_fermi_level_in_mid_gap_eV": 5.19, "growth_for_these_energies": {"chemical_potentials_from_elements_at_0_K_eV": {"N": -0.2, "Ga": -1.11}, "in_equilibrium_with": ["the phases into which the crystal would decompose, in its place", "elemental In", "solid GaN from the Materials Project"]}}, "ground_state": {"method": "r²SCAN", "program": "our DFT code", "energy_above_hull_meV_per_atom": 47, "magnetic_order": "none"}, "notes_on_the_results": {"notes": ["Charges from +2 to 0 were calculated, in a supercell of 72 atoms whose images lie 10.3 Å apart. There, at one mean-value k-point, away from Γ, VASP relaxed twelve defect structures with PBEsol, and then, with r²SCAN, the best at each charge that the defect held. A relaxation stops, often at its first step in the second functional, once it is predicted to gain under 4 meV more in the first or 8 meV in the second, and that gain is counted. One that runs out of steps may have up to 50 meV left. The size correction (after Kumagai and Oba) uses a static permittivity of 11.9 to 13.2 by axis, from our DFT code's perturbation theory with r²SCAN. That functional gives this crystal a direct gap of only 0.33 eV, so the permittivity is a rough one, from a coarse k-mesh that avoids the points of high symmetry.", "Aligned by the mean electrostatic potential, HSE06's valence-band top lies 0.49 eV below r²SCAN's, and its conduction-band bottom 0.18 eV above r²SCAN's, whose gap is 0.34 eV with the supercell's settings. Unless it is said below, a deep level stays put while those edges move, so its depth changes by that edge's shift.", "With r²SCAN, VASP also relaxed the states that are stable or nearly so in a larger supercell, of 144 atoms whose images lie 13.2 Å apart, and corrected them likewise. That changed their energies by +0.11 eV at +2, +0.13 eV at +1 and +0.27 eV at 0. The results include those changes, while the structures and any other state's energy are the first cell's. Counting from the valence-band top, the first cell alone gave (+2/+1) shallow, about 0.028 eV from the conduction-band bottom by a hydrogen-like model; (+1/0) shallow, under 0.01 eV from the conduction-band bottom by a hydrogen-like model. A still larger cell might move the formation energy by up to as much again, either way.", "The level (+2/+1) is shallow: no deeper state of its electron was found by a search that began in PBEsol, and a hydrogen-like model with a calculated band mass of 0.082 free-electron masses binds it by roughly 0.028 eV. The level (+1/0) is shallow: no deeper state of its electron was found by a search that began in PBEsol, and a hydrogen-like model with a calculated band mass of 0.082 free-electron masses binds it by under 0.01 eV.", "At a charge of +2, it has 3 N at 1.36 to 1.41 Å, where Ga had 4 N at 1.97 to 2.04 Å (of which 1 N is now 3.15 Å away), and lies 0.7 Å off the site.", "At a charge of 0 it or the atoms near it can rearrange, but the best such structure that was found misses being stable by 0.55 eV where it comes nearest: it has 3 N at 1.41 Å, where Ga had 4 N at 1.97 to 2.04 Å (of which 1 N is now 3.16 Å away), and lies 0.7 Å off the site.", "By these energies the crystal can't form from N₂ at 1000 K and 1 bar (−1.03 eV for N), so, of the growths that its competing phases allow, the one that needs the least of that gas is taken, whether or not it is the best. These energies put the crystal 47 meV per atom above its competing phases of other formulas, so it is taken as level with them, which narrows the chemical potentials' range or fixes them.", "No run was made at a negative charge, since the search stops where PBEsol shows no level of the defect's own for more electrons, so such a state isn't ruled out.", "A separate search, for the crystal's doping limits, found this defect lower in the first supercell, with a formation energy at the valence-band top of 3.90 eV at a charge of +3. So which charges are stable isn't settled, nor is any level or energy that this undercuts.", "These numbers aren't settled, and are only for information. The charges that came out stable are +2, +1 and 0.", "The remaining notes are on the crystal's structure and ground state.", "Another structure of this formula, one from the Materials Project in space group P6_3mc, lies 26 meV per atom below the crystal.", "In r²SCAN, a gap as narrow as this crystal's is often half the real one, or less."]}, "run_times": {"this_property": ["Our DFT code, r²SCAN single point (8 atoms, 80 k-points): 6 s on 4 vCPUs (Intel Xeon 6975P-C).", "Our DFT code, HSE06 single point with band energies (8 atoms, 135 k-points, bands at 1 k-point): 65 s on 16 vCPUs (AMD EPYC).", "Our DFT code, r²SCAN single point with band energies (8 atoms, 225 k-points, bands at 4 k-points): 16 s on 4 vCPUs (Intel Xeon).", "Our DFT code, r²SCAN DFPT permittivity and Born charges with their ground state (8 atoms, 80 k-points): 64 s on 16 vCPUs (AMD EPYC).", "Our DFT code, r²SCAN DFPT Γ-point phonons with their ground state (8 atoms, 80 k-points): 5.4 min on 16 vCPUs (AMD EPYC).", "pydefect, finite-size charge corrections, 9 runs: 2 to 3 s each on 4 vCPUs, summing to 20 s.", "Its runs, timed or not, include those on the perfect crystal, and any on an element, but not those behind its hull of competing phases."]}}